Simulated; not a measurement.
{"material": "amorphous SiO₂/largely crystalline HfO₂ with an oxide layer of 50% Sr and 50% Zr", "family": "dipole layers between amorphous silica and largely crystalline hafnia", "design": {"dopant": "Zr", "codopant": "Sr", "share": 50}, "added_cations_1e14_per_cm2": {"Sr": 3.63, "Zr": 3.63}, "method": "Learned potentials made this structure. NEP89 quenched the two films, and PET-MAD relaxed them, and then, with every mass set to 25 u, melted the middle of the stack at 5000 K, held it at 3200 K for 4.5 ps, cooled it to 1400 K in 9 ps and then to 100 K, and relaxed it. r²SCAN at 500 eV (PAW, Γ point, dipole correction) then relaxed it for up to 12 steps, towards 0.12 eV/Å. Atoms tagged 0 stayed where the potentials put them, and those tagged 2 moved as one body. The undoped stacks' and crystalline oxides' values were calculated beforehand in the DFT code, with the same PAW files. A threshold shift is the vacuum step of a blank, which is the same stack with a layer of HfO₂, less this stack's.", "check_against_measurements": "This method missed its check: for six elements, differences between mean shifts were 0.32 V off, where 0.25 was allowed and predicting no change gives 0.44. That supports a large change's direction, and not its size. The other quantities are unchecked. Measured with Sr alone, in other stacks: the most negative of five caps of unknown dose (Kirsch et al., Applied Physics Letters, 2008), whose shifts were 0.25 to 0.6 V in size (Sivasubramani et al., VLSI Symposium 2007). No measured shift was compared for Zr.", "limits": "There is no silicon channel, gate metal or fixed charge, and the layer was put at the interface by hand. The potentials have no explicit long-range electrostatics. PET-MAD's energies favour large dipoles more than r²SCAN's do, so it probably exaggerates differences between layers. The slab's free faces can set its gap. The melt's height is fixed by an assumed volume for each oxide, which the added thickness mostly repeats.", "note": "This is one small glass. Its step scatters from glass to glass by 0.6 to 1.2 V, depending on the layer, so only the mean of many is a prediction. A state's shares are as the DFT code divides it among the atoms, and another division would give other shares.", "zero_of_the_shifts": "The blank only adds HfO₂ to HfO₂, which should shift nothing, yet its vacuum step lies 0.26 ± 0.05 V from that of the stack with no layer, for an unknown cause. So the zero of these shifts is unsure by about that much, and those from the blank were mostly more negative than the measured ones.", "threshold_shift_of_all_cells_V": {"mean": -0.602, "standard_error": 0.078, "cells": 128, "mean_from_the_stack_with_no_layer": -0.338}, "r2SCAN": {"vacuum_step_hafnia_less_silica_eV": -1.142, "slab_gap_eV": 4.474, "highest_filled_state_shares": {"O": 0.95, "Si": 0.0, "Hf": 0.04, "Sr": 0.0, "Zr": 0.0}, "lowest_empty_state_shares": {"O": 0.38, "Si": 0.02, "Hf": 0.12, "Sr": 0.05, "Zr": 0.43}, "threshold_shift_V": -0.003, "largest_force_left_eV_per_angstrom": 0.085, "dopants": {"Sr": {"effective_coordination_number": 5.1, "oxygen_bond_angstrom": 2.515, "share_of_its_oxygens_on_Si": 0.42, "share_of_its_oxygens_on_Hf": 0.68}, "Zr": {"effective_coordination_number": 4.88, "oxygen_bond_angstrom": 2.053, "share_of_its_oxygens_on_Si": 0.35, "share_of_its_oxygens_on_Hf": 0.7}}, "Si_O_Si_bridges": 41, "oxygens_on_one_Si": 14, "O_O_bonds": 0}, "structure_from_the_learned_potentials": {"cell_angstrom": [10.5, 10.5, 29.0], "elements": "O O O O O O O O O Si O O Si Si O Si Si Si O O O O O O O Si O O O O O Si O O O O O O O O O O Si Si Si O Si O O O Si O O O Si Si O O Si Si Si O Si O Si Si O O Si O Si Si O Hf O O Hf Hf Hf O O Hf Hf O O O O Hf O O O O Hf Hf Hf Hf Hf O O O O Hf Hf O O O Hf O Hf O O O Hf Hf O O Hf O O Hf O Hf O O O Hf Hf O O O O O O Hf O O O O O O O O O O O O O Sr Sr O Sr O O Sr Zr Zr Zr O O O Zr O O O", "tags": "01101110110101000101001000100111001000011100110111111101000100000100111121112212122111121122111111222112222212221121222222121221111122122212111111111111111111111111", "positions_angstrom": [[2.528, 2.356, 7.797], [2.626, 8.126, 11.046], [9.738, 0.157, 10.79], [9.384, 2.866, 5.524], [2.967, 2.684, 12.213], [8.992, 3.716, 11.933], [10.1, 6.279, 12.196], [5.701, 1.542, 8.182], [4.554, 1.796, 10.399], [2.442, 8.637, 9.472], [9.777, 0.232, 5.793], [6.189, 7.134, 14.522], [1.121, 2.605, 8.571], [7.86, 2.661, 15.888], [4.651, 5.591, 5.254], [5.046, 5.304, 8.408], [5.757, 1.38, 6.569], [10.131, 9.565, 9.71], [10.267, 6.33, 7.609], [6.728, 3.751, 13.074], [6.161, 8.542, 7.911], [0.676, 4.146, 8.414], [1.477, 9.301, 13.175], [8.3, 8.687, 6.242], [2.06, 7.514, 8.395], [2.782, 2.344, 6.178], [3.374, 0.064, 11.894], [6.246, 7.569, 5.468], [6.214, 5.723, 7.376], [9.71, 8.107, 10.343], [1.251, 9.706, 9.496], [9.949, 4.864, 11.415], [2.756, 3.814, 5.49], [6.211, 10.37, 6.095], [7.038, 2.49, 10.577], [10.495, 1.789, 7.729], [9.468, 9.701, 8.248], [2.093, 6.323, 6.085], [4.251, 1.66, 5.956], [3.875, 9.17, 8.972], [1.272, 2.185, 10.127], [5.743, 8.637, 10.666], [6.706, 8.83, 6.414], [8.045, 3.649, 6.11], [2.828, 9.122, 12.347], [5.297, 1.552, 12.944], [3.29, 5.213, 6.073], [7.662, 6.951, 11.813], [0.641, 1.769, 12.763], [4.823, 6.657, 9.29], [4.079, 1.511, 11.886], [5.477, 4.019, 9.262], [8.142, 1.42, 12.741], [0.976, 4.249, 11.666], [1.117, 7.121, 7.123], [7.629, 2.827, 12.088], [1.428, 1.684, 5.529], [7.371, 4.934, 5.282], [9.78, 4.975, 8.376], [1.413, 2.649, 11.668], [6.162, 5.963, 5.771], [6.855, 2.518, 6.134], [9.676, 9.382, 6.677], [8.59, 4.231, 7.55], [10.389, 1.69, 6.097], [5.22, 8.262, 9.192], [3.717, 4.89, 7.603], [0.492, 8.458, 6.432], [5.883, 0.711, 14.21], [9.435, 5.22, 9.922], [5.76, 2.451, 9.556], [9.149, 7.572, 11.777], [3.302, 9.095, 23.746], [3.44, 4.444, 17.166], [1.446, 0.455, 17.913], [6.741, 2.768, 19.692], [1.554, 2.694, 23.316], [1.554, 7.943, 23.313], [1.49, 6.597, 19.566], [6.805, 6.654, 23.682], [1.946, 3.512, 16.395], [3.303, 5.279, 22.215], [5.054, 7.942, 23.314], [9.171, 8.744, 12.883], [7.835, 2.396, 17.521], [4.914, 3.147, 17.841], [4.947, 0.433, 18.136], [10.307, 0.03, 22.215], [10.383, 5.416, 20.109], [10.312, 0.193, 20.097], [10.301, 3.845, 23.739], [5.052, 9.41, 21.926], [1.386, 1.729, 19.629], [4.803, 1.894, 19.527], [5.167, 6.679, 19.585], [8.599, 6.388, 19.603], [4.859, 8.831, 15.232], [5.225, 5.665, 17.878], [10.304, 6.655, 23.682], [3.305, 1.405, 23.688], [1.554, 4.159, 21.924], [9.74, 0.261, 12.778], [10.429, 9.45, 18.431], [8.556, 9.414, 21.922], [1.556, 1.432, 21.734], [8.557, 6.684, 21.728], [8.554, 2.692, 23.309], [10.304, 9.097, 23.74], [8.459, 1.544, 19.441], [6.801, 3.843, 23.735], [5.05, 1.43, 21.728], [6.805, 1.404, 23.679], [6.711, 4.155, 18.146], [3.219, 9.775, 18.254], [5.054, 6.682, 21.73], [3.211, 0.338, 20.042], [5.052, 2.693, 23.309], [8.553, 4.162, 21.921], [8.559, 1.434, 21.726], [10.303, 5.278, 22.214], [1.556, 6.681, 21.73], [6.804, 0.027, 22.213], [3.348, 5.865, 20.108], [3.304, 3.846, 23.742], [6.805, 0.249, 20.106], [6.803, 5.279, 22.214], [3.304, 0.028, 22.219], [10.161, 2.606, 19.235], [1.992, 5.757, 17.843], [1.154, 6.72, 14.782], [3.894, 8.328, 13.324], [2.992, 2.878, 19.437], [1.556, 9.407, 21.922], [8.555, 7.945, 23.31], [10.007, 7.763, 19.327], [3.303, 6.654, 23.686], [10.304, 1.404, 23.686], [5.051, 4.16, 21.919], [6.271, 8.963, 16.585], [6.804, 9.095, 23.739], [4.623, 8.458, 18.877], [1.835, 8.514, 18.972], [6.758, 5.357, 20.056], [8.53, 10.292, 18.151], [8.412, 5.337, 17.938], [7.07, 7.794, 19.362], [6.339, 9.667, 13.791], [2.59, 5.732, 13.117], [0.008, 5.035, 16.513], [10.356, 8.462, 16.655], [0.968, 1.711, 15.383], [7.001, 1.447, 15.144], [10.218, 10.272, 14.732], [8.28, 8.858, 15.293], [6.53, 9.522, 18.518], [5.85, 5.085, 14.333], [5.896, 7.62, 12.39], [4.572, 0.304, 15.091], [4.103, 4.924, 15.239], [6.921, 4.05, 15.887], [1.187, 8.575, 15.157], [4.986, 5.884, 12.576], [9.364, 2.939, 15.434], [3.012, 8.921, 16.214]]}, "structure_after_r2SCAN": {"cell_angstrom": [10.5, 10.5, 29.0], "elements": "O O O O O O O O O Si O O Si Si O Si Si Si O O O O O O O Si O O O O O Si O O O O O O O O O O Si Si Si O Si O O O Si O O O Si Si O O Si Si Si O Si O Si Si O O Si O Si Si O Hf O O Hf Hf Hf O O Hf Hf O O O O Hf O O O O Hf Hf Hf Hf Hf O O O O Hf Hf O O O Hf O Hf O O O Hf Hf O O Hf O O Hf O Hf O O O Hf Hf O O O O O O Hf O O O O O O O O O O O O O Sr Sr O Sr O O Sr Zr Zr Zr O O O Zr O O O", "tags": "01101110110101000101001000100111001000011100110111111101000100000100111121112212122111121122111111222112222212221121222222121221111122122212111111111111111111111111", "positions_angstrom": [[2.528, 2.356, 7.797], [2.532, 8.129, 10.998], [9.647, 0.178, 10.746], [9.384, 2.866, 5.524], [2.819, 2.692, 12.19], [8.819, 3.732, 11.928], [9.926, 6.28, 12.187], [5.701, 1.542, 8.182], [4.395, 1.847, 10.322], [2.406, 8.667, 9.44], [9.777, 0.232, 5.793], [5.964, 7.139, 14.43], [1.121, 2.605, 8.571], [7.525, 2.724, 15.767], [4.651, 5.591, 5.254], [5.046, 5.304, 8.408], [5.757, 1.38, 6.569], [10.092, 9.567, 9.713], [10.267, 6.33, 7.609], [6.51, 3.762, 12.992], [6.161, 8.542, 7.911], [0.676, 4.146, 8.414], [1.24, 9.334, 13.05], [8.3, 8.687, 6.242], [2.06, 7.514, 8.395], [2.782, 2.344, 6.178], [3.2, 0.082, 11.818], [6.246, 7.569, 5.468], [6.214, 5.723, 7.376], [9.657, 8.116, 10.348], [1.208, 9.728, 9.484], [9.79, 4.862, 11.411], [2.756, 3.814, 5.49], [6.211, 10.37, 6.095], [6.932, 2.427, 10.568], [10.495, 1.789, 7.729], [9.468, 9.701, 8.248], [2.093, 6.323, 6.085], [4.251, 1.66, 5.956], [3.834, 9.195, 8.926], [1.207, 2.173, 10.122], [5.676, 8.726, 10.626], [6.706, 8.83, 6.414], [8.045, 3.649, 6.11], [2.629, 9.155, 12.284], [5.138, 1.557, 12.836], [3.29, 5.213, 6.073], [7.501, 6.958, 11.72], [0.467, 1.784, 12.739], [4.812, 6.678, 9.267], [3.91, 1.528, 11.8], [5.457, 4.027, 9.268], [7.981, 1.43, 12.733], [0.812, 4.244, 11.66], [1.117, 7.121, 7.123], [7.461, 2.832, 12.075], [1.428, 1.684, 5.529], [7.371, 4.934, 5.282], [9.78, 4.975, 8.376], [1.269, 2.654, 11.663], [6.162, 5.963, 5.771], [6.855, 2.518, 6.134], [9.676, 9.382, 6.677], [8.59, 4.231, 7.55], [10.389, 1.69, 6.097], [5.181, 8.29, 9.164], [3.717, 4.89, 7.603], [0.492, 8.458, 6.432], [5.639, 0.704, 14.114], [9.36, 5.214, 9.898], [5.674, 2.445, 9.545], [8.99, 7.577, 11.738], [2.844, 9.263, 23.55], [3.024, 4.551, 17.028], [1.021, 0.571, 17.72], [6.318, 2.911, 19.513], [1.095, 2.862, 23.12], [1.096, 8.111, 23.118], [1.032, 6.727, 19.381], [6.347, 6.822, 23.487], [1.568, 3.708, 16.115], [2.844, 5.447, 22.02], [4.595, 8.11, 23.119], [8.963, 8.755, 12.838], [7.475, 2.504, 17.396], [4.541, 3.249, 17.628], [4.523, 0.547, 17.936], [9.849, 0.197, 22.019], [9.923, 5.555, 19.914], [9.872, 0.344, 19.903], [9.843, 4.013, 23.544], [4.594, 9.577, 21.731], [0.965, 1.867, 19.434], [4.404, 2.017, 19.308], [4.72, 6.801, 19.4], [8.151, 6.534, 19.415], [4.545, 8.845, 15.136], [4.788, 5.786, 17.696], [9.846, 6.823, 23.486], [2.846, 1.573, 23.493], [1.096, 4.326, 21.728], [9.57, 0.273, 12.719], [10.007, 9.565, 18.262], [8.098, 9.581, 21.727], [1.097, 1.6, 21.538], [8.098, 6.852, 21.532], [8.095, 2.86, 23.113], [9.846, 9.264, 23.544], [8.052, 1.67, 19.264], [6.342, 4.011, 23.54], [4.592, 1.598, 21.532], [6.346, 1.571, 23.484], [6.302, 4.286, 17.964], [2.794, 9.892, 18.096], [4.595, 6.849, 21.535], [2.775, 0.503, 19.852], [4.594, 2.861, 23.114], [8.095, 4.33, 21.725], [8.101, 1.601, 21.531], [9.845, 5.446, 22.018], [1.098, 6.848, 21.535], [6.346, 0.195, 22.018], [2.897, 5.994, 19.919], [2.845, 4.014, 23.546], [6.351, 0.417, 19.911], [6.344, 5.446, 22.018], [2.845, 0.196, 22.024], [9.749, 2.746, 19.048], [1.557, 5.869, 17.68], [0.85, 6.794, 14.661], [3.661, 8.336, 13.265], [2.554, 3.017, 19.107], [1.098, 9.575, 21.726], [8.097, 8.113, 23.115], [9.559, 7.918, 19.197], [2.845, 6.821, 23.49], [9.846, 1.572, 23.49], [4.593, 4.328, 21.724], [5.963, 8.988, 16.465], [6.346, 9.262, 23.544], [4.196, 8.587, 18.705], [1.406, 8.647, 18.82], [6.316, 5.489, 19.859], [8.114, 10.396, 17.974], [7.975, 5.516, 17.728], [6.612, 7.927, 19.229], [6.082, 9.661, 13.698], [2.339, 5.828, 13.031], [-0.392, 5.188, 16.296], [10.014, 8.473, 16.539], [0.587, 1.796, 15.384], [6.729, 1.445, 15.072], [9.978, 10.304, 14.676], [7.98, 8.905, 15.206], [6.104, 9.64, 18.36], [5.547, 5.123, 14.201], [5.738, 7.657, 12.319], [4.3, 0.312, 14.955], [3.788, 5.029, 15.098], [6.565, 4.09, 15.748], [0.878, 8.64, 15.062], [4.769, 5.946, 12.445], [9.018, 3.038, 15.311], [2.693, 8.996, 16.093]]}, "run_times": ["melt and quench of 2 cells with the learned potential PET-MAD, 64 runs (164 atoms): 3,184 to 4,962 s each on 4 vCPUs (AMD EPYC, Intel Xeon).", "r²SCAN relaxation, 128 runs (164 atoms): 120 to 1,260 s each on 16 vCPUs (AMD EPYC, Intel Xeon).", "HSE06 single point, 4 runs (164 atoms): 461 to 1,024 s each on 16 vCPUs (AMD EPYC, Intel Xeon)."]}